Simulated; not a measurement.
{"formula": "Lu2TiO5", "space_group": "Pnma", "property": "large polarons", "method": {"name": "r²SCAN, by Fröhlich's model and Feynman's solution of it, from the band masses, the Born charges and the vibrations at Γ", "program": "dft", "known_error": "In our tests on six simple semiconductors and halides, the electrons' coupling lay within 20% of the value that follows from measurements in five (listed by Devreese, arXiv:cond-mat/0004497) and was half of it in CuCl (whose measured phonon we took from memory), and holes, edges of d or f bands and compounds of Pb, Bi or Po weren't tested."}, "notes": ["r²SCAN puts lutetium's filled 4f level too high, which may make the holes too heavy. In our tests on 66 wide-gap oxides of Lu, their conductivity mass in r²SCAN was typically 1.5 times that on HSE06's bands, and in 20 it was over twice that.", "Masses are in electron masses, at the polar phonons' energy from each band edge, and α is the Fröhlich coupling. The model leaves out short-range forces, which can trap a carrier whatever its α.", "Here k is in the reciprocal vectors of the cell that is given.", "The remaining notes are on the crystal's structure and ground state.", "In a wide-gap oxide of Ti, V, Nb, Ta, Mo or W, the gap in r²SCAN is typically 0 to 15% below the measured edge of absorption, by our tests."], "caution": "The crystal's structure or ground state is in some doubt; see the notes after the results.", "values": {"electron_frohlich_coupling": null, "electron_polaron_binding_meV": null, "electron_polaron_mass_m_e": null, "hole_frohlich_coupling": 3.94, "hole_polaron_binding_meV": 302, "hole_polaron_mass_m_e": 7.4, "mean_longitudinal_polar_phonon_meV": 72}, "structure": {"cell": {"a": 7.251, "b": 3.573, "c": 15.155}, "sites": [["Lu", "4c", 0.0883, 0.25, 0.0895], ["Lu", "4c", 0.1444, 0.25, 0.7342], ["Ti", "4c", 0.1236, 0.25, 0.426], ["O", "4c", 0.2808, 0.25, 0.3292], ["O", "4c", 0.3472, 0.25, 0.5019], ["O", "4c", 0.3919, 0.25, 0.1493], ["O", "4c", 0.4216, 0.25, 0.9537], ["O", "4c", 0.4146, 0.25, 0.679]], "relaxed_in": "r²SCAN", "starting_structure": "a calculated one from the Materials Project"}, "ground_state": {"method": "r²SCAN", "program": "dft", "energy_above_hull_meV_per_atom": 15, "magnetic_order": "none"}, "notes_on_the_results": {"notes": ["ε∞ is 4.68 and ε₀ is 28.6, and 1/ε∞ − 1/ε₀, as a mean over directions, is 0.178. The longitudinal polar modes that screen most lie between 29 and 97 meV. One mean stands for them only roughly.", "Electrons, at the zone-boundary point k = (0.5, 0, 0): by our interpolation, one of their bands is flat, or curves the other way, in some direction, so no mass is given, and the model isn't applied.", "Holes, at Γ: the conductivity mass is 2.1, and α uses ⟨√m⟩² = 2.5. Summed over the polar modes, α is 3.94, and with a mean phonon of 72 meV the length √(ħ/2mω) is 4.6 Å. The polaron is bound by 302 meV, and its mass is 7.4. With the band's anisotropy, the coupling adds to the polaron's mass, to first order, as α = 5.45 would in a round band. By direction and band, the masses run from about 0.79 to 11 or more, so one mass stands for them only roughly. So heavy a carrier, with so short a length, may really be a small polaron, which this model doesn't describe. Another valley at a point near k = (0, 0.5, 0), 0.09 eV further from the gap, is left out.", "Each band within 0.12 eV of an edge is calculated out to 0.4 Å⁻¹ from it, and interpolated smoothly between the calculated directions. The conductivity mass is from the carriers' mean squared speed in those bands, by Boltzmann's weights. Their kT is set to two fifths of the phonons' energy, so that a parabolic band's current would be carried at that energy.", "For the coupling and the range of masses, a band is taken as a parabola in each direction, which understates α and the polaron's mass where it flattens further out. Where it doesn't reach the phonons' energy, the parabola is fitted where it comes nearest to that, and is rough. In the coupling, a split-off band counts by its Boltzmann factor at 300 K, or is left out if it's over 0.04 eV away and flat in some direction. A polaron's mass is the conductivity mass times the factor that Feynman's whole solution gives for the ellipsoid that best fits its band.", "The remaining notes are on the crystal's structure and ground state.", "The crystal lies 15 meV per atom above another structure of this formula, one from the Materials Project in space group Pnma too but with its atoms arranged differently."]}, "run_times": {"this_property": ["r²SCAN DFPT Γ-point phonons, permittivity and Born charges with their ground state (32 atoms, 30 k-points, further k-points of its own for the field's response): 2.2 min on 16 vCPUs (Intel Xeon).", "r²SCAN single point with band energies, 2 runs (32 atoms, 30 k-points, bands at 56 k-points): 18 to 22 s each on 16 vCPUs (AMD EPYC).", "r²SCAN single point with band energies, 3 runs (32 atoms, 30 k-points, bands at 4 k-points): 21 to 24 s each on 4 vCPUs (AMD EPYC), summing to 66 s.", "r²SCAN single point with band energies (32 atoms, 30 k-points, bands at 169 k-points): 3.0 min on 4 vCPUs (Intel Xeon).", "Together these used 63 vCPU-minutes."]}}